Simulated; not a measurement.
{"formula": "Co2V2O7", "space_group": "P2_1/c", "property": "altermagnetism and spin splitting", "method": {"name": "r²SCAN+U (U = 2.3 eV on Co and 1 eV on V)", "program": "dft", "known_error": "Its classing of a given order agreed with a second analysis for all 137 antiferromagnets in our tests, so it is as sure as the calculated order and structure."}, "notes": ["The remaining notes are on the crystal's structure and ground state.", "In our tests on oxides, the gap in r²SCAN with a U missed measured ones by 0.5 eV on average, and was about as often too wide as too narrow.", "r²SCAN+U can choose the wrong magnetic order, or give one to a crystal that really has none."], "values": {"is_altermagnet": false, "largest_spin_moment_within_a_sphere_μB": 2.59, "best_other_order_less_best_altermagnet_meV_per_magnetic_atom": -2.0}, "structure": {"cell": {"a": 6.61, "b": 8.365, "c": 9.477, "beta": 100.61}, "sites": [["Co", "4e", 0.1462, 0.1215, 0.4636], ["Co", "4e", 0.3058, 0.1118, 0.1798], ["V", "4e", 0.194, 0.0195, 0.8136], ["V", "4e", 0.3612, 0.7418, 0.031], ["O", "4e", 0.0281, 0.0798, 0.2471], ["O", "4e", 0.1484, 0.6224, 0.9943], ["O", "4e", 0.1727, 0.1305, 0.9596], ["O", "4e", 0.2521, 0.1418, 0.6834], ["O", "4e", 0.3235, 0.6258, 0.6515], ["O", "4e", 0.3922, 0.6305, 0.3769], ["O", "4e", 0.4291, 0.1287, 0.3972]], "relaxed_in": "r²SCAN+U (U = 2.3 eV on Co and 1 eV on V)", "starting_structure": "a measured one from the Crystallography Open Database"}, "ground_state": {"method": "r²SCAN+U", "program": "dft", "energy_above_hull_meV_per_atom": 0, "magnetic_order": "antiferromagnetic"}, "notes_on_the_results": {"notes": ["In the calculated order, spins are opposed in all of the Co1–Co1 pairs at 2.97 Å and in all of the Co1–Co2 pairs at 3.07 Å. An element's sites are numbered as they come in the structure. The real crystal's pattern can be another.", "It isn't an altermagnet, since an inversion takes one spin's atoms to the other's, which makes the two spins' bands the same at every k-point. Of the orders that were searched, the best altermagnet lies 2 meV per Co higher. That compares the best order of each sort on the structure and k-points of the search's rougher runs, and so leaves out what each gains by relaxing."]}}